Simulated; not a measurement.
{"formula": "ScHfSnC", "space_group": "P6_3mc", "property": "orbital make-up of the electronic states", "method": {"name": "r²SCAN, with Löwdin's projections of the states", "program": "our DFT code", "known_error": "In our tests on 61 crystals, our DFT code and VASP agreed within 0.05 eV on a centre and 1 point on a share nine times in ten, but another choice of orbitals often changes a share by 10 to 60% of itself, and typically moves a centre by 0.1 eV, or by 0.3 for an early metal's d and 0.7 for a metal's p."}, "notes": ["Our DFT code projects the states on free atoms' orbitals, made orthogonal by Löwdin's method, and our own script averages over energy, so counts and shares are approximate.", "A shell's centre is the mean energy of the middle 80% of its filled states, over all its element's atoms, and its marks are the means around their 10% and 90% points. Its count includes its share of the bonds, so a formally empty shell has one too.", "Energies are from the Fermi level, and states are counted down to −17 eV. A shell may have gaps between its marks, so its centre is a mean and needn't be a level. Weight in a distant band can pull a mark far out, and the centre too.", "Densities of states are of both spins, and are converged to about 5%, except beside narrow peaks and in dips. Those at the Fermi level are averaged over about 0.1 eV, so beside a steep edge they take in its tail.", "The rest of the states lies in shells that aren't named, such as most elements' outer s, or in no orbital, as between the atoms. Most metals' empty p shells aren't projected on, so their neighbours' counts and shares take in part of that weight.", "The d shell of Sc is wide enough to take in part of the neighbours' states, so its weight in the filled states and at the Fermi level can be too high.", "These states are calculated without spin–orbit coupling, which would split Hf 5d and Sn 5p."], "values": {"filled_shells": {"Sc 3d": {"electrons_per_atom": 1.8, "centre_eV": -2.32, "lower_mark_eV": null, "upper_mark_eV": -0.4}, "Hf 5d": {"electrons_per_atom": 2.9, "centre_eV": null, "lower_mark_eV": null, "upper_mark_eV": -0.6}, "Sn 5s": {"electrons_per_atom": 1.5, "centre_eV": -7.42, "lower_mark_eV": -9.8, "upper_mark_eV": -3.2}, "Sn 5p": {"electrons_per_atom": 2.8, "centre_eV": -2.84, "lower_mark_eV": null, "upper_mark_eV": -1.2}, "C 2p": {"electrons_per_atom": 3.4, "centre_eV": -3.01, "lower_mark_eV": -4.5, "upper_mark_eV": -2.0}}, "states_at_the_fermi_level_per_eV_per_atom": 0.24, "mean_states_per_eV_per_atom_in_ranges_from_the_fermi_level": {"−1.5 to 0 eV": 0.28, "−0.3 to 0 eV": 0.25, "0 to 0.3 eV": 0.27, "0 to 1.5 eV": 0.37}, "shares_at_the_fermi_level_percent": {"Hf 5d": 40, "Sc 3d": 37, "Sn 5p": 14, "C 2p": 4, "Sn 5s": 2, "the rest": 4}, "states_at_the_fermi_level_per_eV_per_atom_of_its_element": {"Sc 3d": 0.36, "Hf 5d": 0.39, "Sn 5s": 0.018, "Sn 5p": 0.13, "C 2p": 0.037}}, "structure": {"cell": {"a": 3.352, "c": 14.567}, "sites": [["Sc", "2b", "1/3", "2/3", 0], ["Hf", "2b", "1/3", "2/3", 0.3332], ["Sn", "2b", "1/3", "2/3", 0.6683], ["C", "2a", 0, 0, 0.4133]], "relaxed_in": "r²SCAN", "starting_structure": "a calculated one from the Open Quantum Materials Database"}, "ground_state": {"method": "r²SCAN", "program": "our DFT code", "energy_above_hull_meV_per_atom": 46, "magnetic_order": "none"}, "repeats": [{"of": "the analysis of the shells", "report": ["Where the record gives no value, any figure that this repeat has for it isn't a value either.", "Our own script projected VASP's r²SCAN states of our DFT code's structure on free atoms' orbitals, made orthogonal by Löwdin's method, so counts and shares are approximate.", "Filled states per atom, of the shells that this analysis covers, with their centre, and in brackets their mean energies around the 10% and the 90% mark: Sc 3d, 1.8 electrons at −2.33 eV (−7.19 to −0.44); Hf 5d, 2.9 electrons at −3.06 eV (−8.62 to −0.57); Sn 5s, 1.4 electrons at −7.40 eV (−9.77 to −3.15); Sn 5p, 2.8 electrons at −2.86 eV (−6.94 to −1.19); C 2p, 3.4 electrons at −3.01 eV (−4.50 to −2.03).", "Energies are from the Fermi level, and states are counted down to −17 eV. A shell may have gaps between its marks, and a little weight in a distant band can pull either one far out. The d shell of Sc is wide enough to take in part of its neighbours' states, so its count can be too high."]}, {"of": "the analysis of the Fermi level", "report": ["Where the record gives no value, any figure that this repeat has for it isn't a value either.", "Our own script projected VASP's r²SCAN states of our DFT code's structure on free atoms' orbitals, made orthogonal by Löwdin's method, so counts and shares are approximate.", "States at the Fermi level, per eV and per atom of each element: Sc 3d 0.348, Hf 5d 0.373, Sn 5s 0.017, Sn 5p 0.125 and C 2p 0.036. So the states there are 37% Sc 3d, 40% Hf 5d, 2% Sn 5s, 13% Sn 5p, 4% C 2p and 4% in other orbitals. The d shell of Sc is wide enough to take in part of its neighbours' states, so its share can be too high.", "All the states, of both spins, per eV and atom: 0.235 at the Fermi level. Below it they average 0.251 over 0.3 eV and 0.279 over 1.5 eV, and above it 0.273 and 0.370.", "Within 1.5 eV of the Fermi level, and averaged over about 0.1 eV, that density is highest (0.51) at the upper end of that range. It is lowest (0.16) at −1.20 eV."]}], "notes_on_the_results": {"notes": ["Part of Hf 5d lies far down, among the s bands, which pull its lower mark down to −8.5 eV, and can pull its centre too, which comes out at −3.05 eV, so neither is given as a value.", "Part of Sc 3d lies far down, among the s bands, which pull its lower mark down to −7.1 eV, so that isn't given as a value.", "Part of Sn 5p lies far down, among the s bands, which pull its lower mark down to −6.9 eV, so that isn't given as a value.", "Within 1.5 eV of the Fermi level the density of states, per eV and atom and averaged over about 0.1 eV, is highest (0.52) at the upper end of that range. Within 1.5 eV of the Fermi level it is lowest (0.16) at −1.20 eV."]}, "run_times": {"this_property": ["Our DFT code, r²SCAN single point with density of states (8 atoms, 432 k-points, 2,645-point k-mesh for the density of states): 46 s on 4 vCPUs (AMD EPYC)."]}}